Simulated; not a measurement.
{"formula": "Fe2Co3", "space_group": "R-3m", "property": "electric field gradients and quadrupole couplings", "method": {"name": "r²SCAN", "program": "dft", "known_error": "In our tests on 74 crystals, none a known magnet or with a U, 83 quadrupole couplings lay typically 10% from the measured ones, but small ones can be far off, and in four salts with nearly degenerate d orbitals Fe's Mössbauer splittings were mostly 1.6 to 3 times too large."}, "notes": ["The gradients are for atoms at rest. Vzz is the tensor's principal value of largest size. A coupling is the size of eQVzz/h, for the isotope's tabulated quadrupole moment Q (Stone, IAEA, INDC(NDS)-0833, 2021). A site's number counts its element's sites in the structure's order.", "The gradients are those of the magnetic state, whose order, uneven filling of the orbitals or slight distortion can give a site a gradient or an asymmetry that the structure's symmetry forbids. Where it makes a site's atoms differ, the largest is given. An NQR line leaves out the hyperfine field of that order, which would split it.", "The remaining notes are on the crystal's structure and ground state.", "r²SCAN puts the magnetic metals Cr, Fe and Co too low in energy beside many of their compounds, so one that has been made can seem unstable, most of all where that element is among its competing phases.", "r²SCAN can give a metal moments that are too large, or that the real one lacks, and can choose the wrong order."], "caution": "Some of these results are doubtful; see the notes after them.", "values": {"sites": {"Fe": {"Vzz_1e21_V_per_m2": -0.88, "asymmetry": 0.0}, "Co1": {"Vzz_1e21_V_per_m2": 1.7, "asymmetry": 0.0, "Vzz_axis": "along c (towards a neighbouring Co)", "isotope": "59Co", "quadrupole_coupling_size_MHz": 17.2, "highest_NQR_line_MHz": 3.69}, "Co2": {"Vzz_1e21_V_per_m2": 0.92, "asymmetry": 0.0, "Vzz_axis": "along c (along its bonds to Co and Fe)", "isotope": "59Co", "quadrupole_coupling_size_MHz": 9.36, "highest_NQR_line_MHz": 2.01}}}, "structure": {"cell": {"a": 3.995, "c": 12.273}, "sites": [["Fe", "6c", 0, 0, 0.3993], ["Co", "3a", 0, 0, 0], ["Co", "6c", 0, 0, 0.2009]], "relaxed_in": "r²SCAN", "starting_structure": "a calculated one from the Alexandria database"}, "ground_state": {"method": "r²SCAN", "program": "dft", "energy_above_hull_meV_per_atom": 28, "magnetic_order": "ferromagnetic"}, "notes_on_the_results": {"notes": ["By Löwdin's projections, Co1's d orbitals hold 7.77 electrons, and dxy + dx²−y² − (dxz + dyz)/2 − dz² is +0.05, with z along the axis of Vzz; Co2's d orbitals hold 7.74 electrons, and dxy + dx²−y² − (dxz + dyz)/2 − dz² is +0.04, with z along the axis of Vzz. These counts move charge from anions to cations, so they compare only between sites with like neighbours, and to about 0.03 electron. A positive imbalance makes Vzz more positive, but uneven p orbitals, which aren't counted, often outweigh it.", "At Fe, a coarser mesh of k-points may change the gradient by up to a quarter, or by 0.04 × 10²¹ V/m² where it is small.", "The remaining notes are on the crystal's structure and ground state.", "Another structure of this formula, one from Alexandria in space group I4/mmm, lies 28 meV per atom below the crystal."]}, "run_times": {"this_property": ["r²SCAN single point with electric field gradients, 2 runs (5 atoms, spin-polarised): 27 s (3,584 k-points) and 59 s (8,192 k-points) on 16 vCPUs (AMD EPYC).", "r²SCAN single point (5 atoms, 1,600 k-points, spin-polarised): 56 s on 4 vCPUs (AMD EPYC).", "Together these used 27 vCPU-minutes."]}}